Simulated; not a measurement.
{"formula": "SrAu2Bi3", "space_group": "C2/m", "property": "Bader charges", "method": {"name": "r²SCAN+rVV10, with Bader's analysis of the density", "program": "our DFT code", "known_error": "In our tests on over 100 crystals, our DFT code's and VASP's mean charges of an element differed by 0.01 e in the median, and by about 0.3 e at most, in perchlorates, where our DFT code's match a calculation with all the electrons."}, "notes": ["Sites are numbered by element in the order of the structure's list, and are given only where an element's atoms differ by 0.05 e or more.", "A Bader charge is not an oxidation state: in a salt it's usually smaller, and in an alloy it also counts how the atoms share the space.", "Our own script averages the atoms' charges, and gives any maximum of the density on a bond between two like atoms of a non-metal or metalloid to those atoms.", "Electrons between the atoms, as in an electride, count as an atom's unless the density has a maximum there.", "The values leave out spin–orbit coupling."], "structure": {"cell": {"a": 17.593, "b": 4.532, "c": 8.931, "beta": 109.65}, "sites": [["Sr", "4i", 0.1124, 0, 0.0444], ["Au", "4i", 0.2494, 0, 0.8929], ["Au", "4i", 0.4955, 0, 0.8389], ["Bi", "4i", 0.0529, 0, 0.3811], ["Bi", "4i", 0.3149, 0, 0.625], ["Bi", "4i", 0.3532, 0, 0.2473]], "relaxed_in": "r²SCAN+rVV10", "starting_structure": "a calculated one from the Alexandria database"}, "values": {"mean_charges_e": {"Sr": 1.39, "Au": -0.85, "Bi": 0.1}, "charges_of_unlike_sites_e": {"Au1": -0.79, "Au2": -0.91, "Bi1": 0.06, "Bi2": 0.02, "Bi3": 0.23}, "mean_basin_volumes_Å3": {"Sr": 18.2, "Au": 26.6, "Bi": 32.1}}, "ground_state": {"method": "r²SCAN+rVV10", "program": "our DFT code", "energy_above_hull_meV_per_atom": 75, "magnetic_order": "none"}, "run_times": {"this_property": ["Our DFT code, r²SCAN+rVV10 single point with Bader charges (12 atoms, 288 k-points): 16 s on 16 vCPUs (AMD EPYC)."]}}